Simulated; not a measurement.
{"material": "Pnma NiSi(001) on Cmcm ZrTe₅(010)", "family": "joints between two conductors", "design": {"substrate": "ZrTe5", "film": "NiSi", "fit": 1}, "method": "One abrupt interface between two stoichiometric slabs in vacuum, at 0 K, with the film strained to the substrate. Indices are on the axes of each space group's standard setting. Each crystal was relaxed beforehand in r²SCAN+rVV10 in VASP. The learned potential PET-MAD ranked its faces and endings, and with D3 chose the arrangement, and but for magnetic metals and some other magnets set the film's thinning and inner displacements and each slab's far face, which DFT holds as they are. r²SCAN+rVV10 in our DFT code (PAW, 480 eV, dipole correction) relaxed up to 6 Å on each side of the interface, and the same atoms of each slab alone, for up to three pairs of endings. The values are those of the pair with the highest work of separation less the cost of its two cuts, which is the potential's less what the bare slabs gain in DFT.", "check_against_measurements": {"summary": "The works were compared with published values for 30 pairs. The 6 pairs of solid elements, whose values rest on estimated surface energies, were 0.27 J/m² off (root mean square), but the 24 of a metal on a carbide, nitride or boride, mostly measured as liquid drops and then raised by 28% (the median by which the solid metals' calculated surface energies exceed their liquids' measured surface tensions), were 1.3 J/m² too high on average, and their differences hardly beat predicting none (1.15 against 1.26 J/m²). The work functions of 41 faces, nearly all of elements, were 0.31 eV off, and 0.11 eV too low on average. Works between other compounds, and the distance, are unchecked. About a fifth of the library was added after this comparison: most of its magnets, ordered alloys and semimetals, every crystal of over 24 atoms, and those with Pr, Nd or a noble gas.", "properties": {"work of separation": {"bar": "missed, with an error in a change of 1.18 J/m², against a bar of 0.45 and 1.44 for predicting no change", "least_change_taken_as_resolved": "1.45 J/m²"}, "contact potential": {"bar": "missed, with an error in a change of 0.41 eV, against a bar of 0.30 and 0.82 for predicting no change", "least_change_taken_as_resolved": "0.45 eV"}}}, "warnings": ["Nothing tests how far the two crystals would react in time, or whether this interface could be grown. Other faces, endings or oxygen contents can give very different values."], "caution": "Some of these results are doubtful; see the notes after them.", "substrate": {"formula": "ZrTe5", "space_group": "Cmcm", "lattice_lengths_A": [4.016, 14.85, 13.684], "face": "(010)", "cells_in_the_ending": 1, "outer_planes_before_relaxing": "Te₂, ZrTe at 1.6 Å, Te₂ at 2.1 Å", "on_the_relaxed_bare_face": "each element's outermost atom lies at a depth of 0.0 Å for Te and 1.7 Å for Zr", "bare_work_function_eV": 4.52}, "film": {"formula": "NiSi", "space_group": "Pnma", "lattice_lengths_A": [5.109, 3.329, 5.567], "face": "(001)", "cells_in_the_ending": 1, "outer_planes_before_relaxing": "Si, Ni at 0.6 Å, Ni at 1.3 Å, Si at 1.9 Å", "on_the_relaxed_bare_face": "each element's outermost atom lies at a depth of 0.0 Å for Si and 0.8 Å for Ni", "note": "The lattice lengths are the unstrained crystal's, and the bare levels the strained film's.", "bare_work_function_eV": 4.7}, "fit": "10 cells of NiSi(001) on 3 of ZrTe₅(010), with [110] along [100], in 164.9 Å² and 272 atoms; the film is strained by +1.9% and −4.9% in the plane and +2.4% along its normal", "values": {"work_of_separation_J_per_m2": 0.69, "shortest_distance_across_A": 2.48, "contact_potential_eV": 0.18}, "standard_errors": {"contact_potential_eV": 0.13}, "definitions": {"work_of_separation_J_per_m2": "The energy to part the interface into two relaxed slabs, with the film still strained.", "shortest_distance_across_A": "The shortest distance between an atom of the substrate and one of the film.", "contact_potential_eV": "The film's work function less the substrate's, on the bare faces that join.", "standard_errors": "Rough allowances for tied endings, a field in a slab, charge in r²SCAN's bands or a semimetal's gap on the k-mesh. They aren't statistical, and leave out the method's own error."}, "search": ["the learned potential PET-MAD, with D3's dispersion, relaxed 32 placings, and has a work of separation of 0.80 J/m² for this one", "ZrTe₅ ends, before relaxing and in one cell of its face, in Te₂, ZrTe at 1.6 Å, Te₂ at 2.1 Å", "NiSi ends, before relaxing and in one cell of its face, in Si, Ni at 0.6 Å, Ni at 1.3 Å, Si at 1.9 Å"], "other_endings": [], "bonding": "shortest distance across 2.48 Å (Si–Te, the film's atom first); contacts within 1.17 times their covalent radii and 0.7 Å of both atoms' shortest: Si–Te 3.6 per nm² at 2.48–2.86 Å, Ni–Te 3.0 per nm² at 2.54–2.69 Å, Si–Zr 0.6 per nm² at 2.95 Å", "structure": {"cell_A": [[-12.048, 0.0, 0.0], [-4.016, -13.684, 0.0], [0.0, 0.0, 40.96]], "symbols": "Te Te Te Zr Te Te Te Te Zr Te Te Te Te Te Te Zr Te Te Te Te Zr Te Te Te Te Te Te Zr Te Te Te Te Zr Te Te Te Te Te Te Zr Te Te Te Te Zr Te Te Te Te Te Te Zr Te Te Te Te Zr Te Te Te Te Te Te Zr Te Te Te Te Zr Te Te Te Si Ni Ni Si Si Ni Ni Si Si Ni Ni Si Si Ni Ni Si Si Ni Ni Si Si Ni Ni Si Si Ni Ni Si Si Ni Ni Si Si Ni Ni Si Si Ni Ni Si Si Ni Ni Si Si Ni Ni Si Si Ni Ni Si Si Ni Ni Si Si Ni Ni Si Si Ni Ni Si Si Ni Ni Si Si Ni Ni Si Si Ni Ni Si Si Ni Ni Si Si Ni Ni Si Si Ni Ni Si Si Ni Ni Si Si Ni Ni Si Si Ni Ni Si Si Ni Ni Si Si Ni Ni Si Si Ni Ni Si Si Ni Ni Si Si Ni Ni Si Si Ni Ni Si Si Ni Ni Si Si Ni Ni Si Si Ni Ni Si Si Ni Ni Si Si Ni Ni Si Si Ni Ni Si Si Ni Ni Si Si Ni Ni Si Si Ni Ni Si Si Ni Ni Si Si Ni Ni Si Si Ni Ni Si Si Ni Ni Si Si Ni Ni Si Si Ni Ni Si Si Ni Ni Si Si Ni Ni Si Si Ni Ni Si Si Ni Ni Si", "substrate_atoms": 72, "positions_from_the_learned_potential_A": [[-10.04, -11.65, 6.68], [-10.05, -8.89, 6.67], [-8.03, -3.41, 8.08], [-12.05, -10.26, 8.37], [-10.04, -5.97, 8.77], [-10.05, -0.87, 8.77], [-8.04, -7.73, 9.94], [-8.03, -12.79, 9.95], [-10.04, -3.42, 10.31], [-10.04, -10.25, 10.59], [-8.03, -2.04, 12.0], [-8.03, -4.8, 12.0], [-12.05, -11.64, 14.05], [-12.05, -8.88, 14.05], [-9.92, -3.57, 15.62], [-10.01, -10.27, 15.68], [-12.01, -5.97, 16.14], [-12.04, -0.87, 16.04], [-10.02, -7.84, 17.26], [-10.01, -12.73, 17.23], [-8.01, -3.65, 18.06], [-12.02, -10.29, 18.01], [-9.9, -1.73, 19.05], [-10.42, -5.38, 19.48], [-6.03, -11.65, 6.68], [-6.03, -8.89, 6.67], [-4.02, -3.41, 8.08], [-8.04, -10.26, 8.37], [-6.03, -5.97, 8.77], [-6.03, -0.87, 8.77], [-4.02, -7.73, 9.94], [-4.02, -12.79, 9.95], [-6.02, -3.42, 10.31], [-6.03, -10.25, 10.59], [-4.02, -2.04, 12.0], [-4.02, -4.8, 12.0], [-8.03, -11.64, 14.05], [-8.03, -8.88, 14.05], [-6.11, -3.56, 15.62], [-6.02, -10.29, 15.72], [-7.99, -6.05, 16.29], [-7.99, -1.03, 16.15], [-6.0, -7.9, 17.38], [-5.99, -12.77, 17.26], [-4.13, -3.4, 17.71], [-8.03, -10.32, 18.02], [-6.11, -1.71, 19.25], [-5.78, -5.2, 19.47], [-14.06, -11.65, 6.68], [-14.06, -8.89, 6.67], [-12.05, -3.41, 8.08], [-4.02, -10.26, 8.37], [-2.01, -5.97, 8.77], [-2.01, -0.87, 8.77], [-12.05, -7.73, 9.94], [-12.05, -12.79, 9.95], [-2.01, -3.42, 10.31], [-14.06, -10.25, 10.59], [-12.05, -2.04, 12.0], [-12.05, -4.8, 12.0], [-4.02, -11.64, 14.05], [-4.02, -8.88, 14.05], [-2.01, -3.39, 15.58], [-14.08, -10.24, 15.7], [-4.07, -5.99, 16.17], [-4.0, -0.87, 16.14], [-14.06, -7.78, 17.35], [-14.05, -12.75, 17.16], [-11.94, -3.38, 17.71], [-4.02, -10.4, 18.04], [-1.65, -1.78, 19.48], [-2.04, -4.89, 19.01], [-11.22, -6.4, 34.29], [-13.33, -5.83, 33.71], [-3.54, -7.23, 33.03], [-13.42, -7.75, 32.47], [-12.61, -5.38, 31.57], [-10.42, -5.89, 30.9], [-12.64, -7.26, 30.25], [-2.78, -6.75, 29.57], [-11.2, -6.37, 28.74], [-13.39, -5.87, 28.08], [-3.55, -7.24, 27.4], [-13.41, -7.74, 26.74], [-12.59, -5.47, 25.89], [-10.4, -5.93, 25.25], [-12.59, -7.41, 24.58], [-2.73, -6.85, 23.95], [-11.15, -6.42, 23.08], [-13.25, -6.26, 22.42], [-3.57, -7.04, 21.81], [-13.8, -8.17, 21.11], [-3.59, -9.13, 34.29], [-5.7, -8.57, 33.71], [-7.95, -9.96, 33.03], [-5.79, -10.48, 32.47], [-4.98, -8.11, 31.57], [-2.79, -8.62, 30.9], [-5.01, -10.0, 30.25], [-7.2, -9.49, 29.57], [-3.57, -9.11, 28.74], [-5.76, -8.6, 28.08], [-7.97, -9.97, 27.4], [-5.78, -10.48, 26.74], [-4.97, -8.15, 25.89], [-2.78, -8.72, 25.22], [-5.0, -9.98, 24.5], [-7.19, -9.44, 23.86], [-3.68, -9.22, 22.72], [-5.84, -8.39, 22.37], [-7.79, -10.0, 21.71], [-5.57, -10.37, 21.31], [-5.2, -6.4, 34.29], [-7.31, -5.83, 33.71], [-9.56, -7.23, 33.03], [-7.39, -7.75, 32.47], [-6.58, -5.38, 31.57], [-4.4, -5.89, 30.9], [-6.62, -7.26, 30.25], [-8.8, -6.75, 29.57], [-5.18, -6.37, 28.74], [-7.37, -5.87, 28.08], [-9.58, -7.24, 27.4], [-7.39, -7.74, 26.74], [-6.57, -5.38, 25.92], [-4.38, -5.93, 25.28], [-6.63, -7.25, 24.6], [-8.74, -6.64, 23.82], [-5.15, -6.36, 23.18], [-7.21, -5.86, 22.36], [-9.49, -6.64, 21.6], [-7.69, -7.82, 21.16], [-9.62, -9.13, 34.29], [-11.73, -8.57, 33.71], [-13.98, -9.96, 33.03], [-11.81, -10.48, 32.47], [-11.0, -8.11, 31.57], [-8.82, -8.62, 30.9], [-11.04, -10.0, 30.25], [-13.22, -9.49, 29.57], [-9.6, -9.11, 28.74], [-11.78, -8.6, 28.08], [-13.99, -9.97, 27.4], [-11.81, -10.48, 26.74], [-10.99, -8.13, 25.95], [-8.83, -8.56, 25.14], [-11.05, -9.84, 24.51], [-13.26, -9.54, 23.78], [-9.57, -8.83, 22.78], [-11.83, -8.58, 22.28], [-14.0, -10.31, 21.7], [-12.02, -10.34, 20.71], [-14.03, -11.87, 34.29], [-4.1, -11.3, 33.71], [-6.35, -12.7, 33.03], [-4.18, -13.22, 32.47], [-3.37, -10.85, 31.57], [-13.23, -11.36, 30.9], [-15.46, -12.74, 30.25], [-5.59, -12.23, 29.57], [-14.02, -11.85, 28.74], [-4.15, -11.34, 28.08], [-6.36, -12.71, 27.4], [-4.18, -13.22, 26.74], [-3.4, -10.88, 25.88], [-13.25, -11.36, 25.23], [-15.49, -12.8, 24.61], [-5.6, -12.19, 23.92], [-13.98, -12.01, 23.12], [-4.06, -11.61, 22.37], [-6.46, -12.42, 21.81], [-4.64, -13.51, 21.12], [-2.39, -0.92, 34.29], [-4.5, -0.36, 33.71], [-6.75, -1.75, 33.03], [-4.58, -2.27, 32.47], [-7.79, -13.59, 31.57], [-1.59, -0.41, 30.9], [-3.81, -1.79, 30.25], [-5.99, -1.28, 29.57], [-2.37, -0.9, 28.74], [-4.55, -0.39, 28.08], [-6.76, -1.76, 27.4], [-4.58, -2.27, 26.74], [-7.8, -13.57, 25.92], [-1.63, -0.4, 25.23], [-3.81, -1.73, 24.6], [-6.04, -1.24, 23.93], [-2.32, -0.79, 22.97], [-4.5, -0.49, 22.47], [-6.83, -1.48, 21.8], [-4.84, -2.46, 21.35], [-8.01, -11.87, 34.29], [-10.12, -11.3, 33.71], [-12.37, -12.7, 33.03], [-10.2, -13.22, 32.47], [-9.39, -10.85, 31.57], [-7.21, -11.36, 30.9], [-9.43, -12.74, 30.25], [-11.61, -12.23, 29.57], [-7.99, -11.85, 28.74], [-10.18, -11.34, 28.08], [-12.39, -12.71, 27.4], [-10.2, -13.22, 26.74], [-9.44, -10.8, 25.84], [-7.27, -11.31, 25.2], [-9.43, -12.76, 24.59], [-11.52, -12.04, 23.86], [-8.28, -11.82, 22.93], [-10.36, -10.86, 22.17], [-12.29, -12.48, 21.71], [-10.1, -12.97, 21.5], [-8.41, -0.92, 34.29], [-10.52, -0.36, 33.71], [-0.72, -1.75, 33.03], [-10.61, -2.27, 32.47], [-13.81, -13.59, 31.57], [-7.61, -0.41, 30.9], [-9.83, -1.79, 30.25], [-12.02, -1.28, 29.57], [-8.39, -0.9, 28.74], [-10.58, -0.39, 28.08], [-0.74, -1.76, 27.4], [-10.6, -2.27, 26.74], [-13.84, -13.58, 25.93], [-7.66, -0.31, 25.2], [-9.88, -1.71, 24.57], [-12.1, -1.39, 23.95], [-8.6, -0.73, 22.95], [-10.85, -0.31, 22.43], [-0.68, -2.01, 21.84], [-10.51, -2.28, 21.39], [-12.83, -3.66, 34.29], [-2.89, -3.09, 33.71], [-5.14, -4.49, 33.03], [-2.98, -5.01, 32.47], [-2.17, -2.64, 31.57], [-12.03, -3.15, 30.9], [-2.2, -4.53, 30.25], [-4.38, -4.02, 29.57], [-12.81, -3.64, 28.74], [-2.95, -3.13, 28.08], [-5.16, -4.5, 27.4], [-2.97, -5.01, 26.74], [-2.17, -2.64, 25.87], [-12.03, -3.25, 25.26], [-2.18, -4.58, 24.6], [-4.34, -3.99, 23.99], [-12.84, -3.95, 22.96], [-2.97, -2.98, 22.52], [-4.92, -4.63, 21.78], [-2.69, -4.93, 21.44], [-6.8, -3.66, 34.29], [-8.92, -3.09, 33.71], [-11.17, -4.49, 33.03], [-9.0, -5.01, 32.47], [-8.19, -2.64, 31.57], [-6.01, -3.15, 30.9], [-8.23, -4.53, 30.25], [-10.41, -4.02, 29.57], [-6.79, -3.64, 28.74], [-8.97, -3.13, 28.08], [-11.18, -4.5, 27.4], [-9.0, -5.01, 26.74], [-8.21, -2.6, 25.86], [-6.02, -3.13, 25.22], [-8.13, -4.51, 24.58], [-10.33, -4.01, 23.95], [-6.66, -3.63, 22.95], [-8.82, -3.05, 22.6], [-10.97, -4.48, 21.81], [-8.41, -4.45, 20.88]], "relaxed_positions_A": [[-10.04, -11.65, 6.68], [-10.05, -8.89, 6.67], [-8.03, -3.41, 8.08], [-12.05, -10.26, 8.37], [-10.04, -5.97, 8.77], [-10.05, -0.87, 8.77], [-8.04, -7.73, 9.94], [-8.03, -12.79, 9.95], [-10.04, -3.42, 10.31], [-10.04, -10.25, 10.59], [-8.03, -2.04, 12.0], [-8.03, -4.8, 12.0], [-12.05, -11.64, 14.05], [-12.05, -8.88, 14.05], [-9.93, -3.66, 15.68], [-10.03, -10.28, 15.66], [-12.02, -5.95, 16.17], [-12.01, -0.87, 16.09], [-10.03, -7.87, 17.27], [-10.05, -12.79, 17.15], [-8.04, -3.73, 18.19], [-12.04, -10.33, 18.02], [-9.88, -1.73, 19.11], [-10.48, -5.47, 19.57], [-6.03, -11.65, 6.68], [-6.03, -8.89, 6.67], [-4.02, -3.41, 8.08], [-8.04, -10.26, 8.37], [-6.03, -5.97, 8.77], [-6.03, -0.87, 8.77], [-4.02, -7.73, 9.94], [-4.02, -12.79, 9.95], [-6.02, -3.42, 10.31], [-6.03, -10.25, 10.59], [-4.02, -2.04, 12.0], [-4.02, -4.8, 12.0], [-8.03, -11.64, 14.05], [-8.03, -8.88, 14.05], [-6.15, -3.58, 15.68], [-6.02, -10.29, 15.68], [-8.01, -6.09, 16.34], [-8.01, -1.02, 16.13], [-5.98, -7.91, 17.36], [-6.03, -12.75, 17.22], [-4.17, -3.43, 17.74], [-8.04, -10.4, 17.97], [-6.18, -1.7, 19.31], [-5.76, -5.22, 19.51], [-14.06, -11.65, 6.68], [-14.06, -8.89, 6.67], [-12.05, -3.41, 8.08], [-4.02, -10.26, 8.37], [-2.01, -5.97, 8.77], [-2.01, -0.87, 8.77], [-12.05, -7.73, 9.94], [-12.05, -12.79, 9.95], [-2.01, -3.42, 10.31], [-14.06, -10.25, 10.59], [-12.05, -2.04, 12.0], [-12.05, -4.8, 12.0], [-4.02, -11.64, 14.05], [-4.02, -8.88, 14.05], [-2.0, -3.42, 15.65], [-14.07, -10.24, 15.69], [-4.08, -6.01, 16.18], [-4.0, -0.9, 16.12], [-14.05, -7.77, 17.3], [-14.07, -12.75, 17.16], [-11.91, -3.37, 17.83], [-4.01, -10.45, 18.0], [-1.61, -1.66, 19.56], [-2.07, -4.86, 19.04], [-11.22, -6.38, 34.38], [-13.33, -5.81, 33.81], [-3.53, -7.21, 33.13], [-13.41, -7.73, 32.56], [-12.6, -5.36, 31.66], [-10.42, -5.87, 30.99], [-12.64, -7.25, 30.34], [-2.77, -6.74, 29.67], [-11.2, -6.36, 28.83], [-13.39, -5.85, 28.18], [-3.55, -7.22, 27.49], [-13.41, -7.73, 26.83], [-12.6, -5.45, 25.98], [-10.4, -5.88, 25.35], [-12.59, -7.4, 24.66], [-2.71, -6.86, 24.0], [-11.14, -6.35, 23.22], [-13.23, -6.25, 22.47], [-3.51, -7.08, 21.87], [-13.65, -8.23, 21.25], [-3.59, -9.12, 34.38], [-5.7, -8.55, 33.81], [-7.95, -9.95, 33.13], [-5.78, -10.47, 32.56], [-4.97, -8.1, 31.66], [-2.79, -8.61, 30.99], [-5.01, -9.98, 30.34], [-7.19, -9.48, 29.67], [-3.57, -9.09, 28.83], [-5.76, -8.59, 28.18], [-7.97, -9.96, 27.49], [-5.78, -10.46, 26.83], [-4.94, -8.15, 25.96], [-2.73, -8.75, 25.28], [-4.99, -10.0, 24.59], [-7.16, -9.44, 23.95], [-3.71, -9.23, 22.82], [-5.85, -8.38, 22.45], [-7.76, -9.99, 21.83], [-5.55, -10.37, 21.39], [-5.19, -6.38, 34.38], [-7.31, -5.81, 33.81], [-9.56, -7.21, 33.13], [-7.39, -7.73, 32.56], [-6.58, -5.36, 31.66], [-4.4, -5.87, 30.99], [-6.62, -7.25, 30.34], [-8.8, -6.74, 29.67], [-5.18, -6.36, 28.83], [-7.36, -5.85, 28.18], [-9.57, -7.22, 27.49], [-7.39, -7.73, 26.83], [-6.55, -5.36, 26.0], [-4.35, -5.94, 25.35], [-6.6, -7.23, 24.69], [-8.72, -6.63, 23.95], [-5.12, -6.36, 23.23], [-7.22, -5.9, 22.45], [-9.5, -6.69, 21.75], [-7.67, -7.8, 21.18], [-9.61, -9.12, 34.38], [-11.72, -8.55, 33.81], [-13.97, -9.95, 33.13], [-11.81, -10.47, 32.56], [-11.0, -8.1, 31.66], [-8.81, -8.61, 30.99], [-11.03, -9.98, 30.34], [-13.22, -9.48, 29.67], [-9.59, -9.09, 28.83], [-11.78, -8.59, 28.18], [-13.99, -9.96, 27.49], [-11.8, -10.46, 26.83], [-10.97, -8.11, 26.02], [-8.8, -8.58, 25.26], [-11.05, -9.84, 24.59], [-13.24, -9.52, 23.74], [-9.5, -8.87, 22.93], [-11.68, -8.48, 22.4], [-14.18, -10.37, 21.71], [-12.12, -10.22, 20.89], [-14.03, -11.86, 34.38], [-4.09, -11.29, 33.81], [-6.34, -12.68, 33.13], [-4.18, -13.2, 32.56], [-3.37, -10.84, 31.66], [-13.23, -11.34, 30.99], [-15.45, -12.72, 30.34], [-5.59, -12.21, 29.67], [-14.01, -11.83, 28.83], [-4.15, -11.33, 28.18], [-6.36, -12.69, 27.49], [-4.17, -13.2, 26.83], [-3.39, -10.88, 25.97], [-13.26, -11.29, 25.29], [-15.5, -12.81, 24.7], [-5.64, -12.2, 24.03], [-14.01, -12.0, 23.18], [-4.12, -11.67, 22.46], [-6.46, -12.42, 21.91], [-4.6, -13.49, 21.15], [-2.38, -0.91, 34.38], [-4.5, -0.34, 33.81], [-6.74, -1.74, 33.13], [-4.58, -2.26, 32.56], [-7.78, -13.57, 31.66], [-1.58, -0.4, 30.99], [-3.81, -1.77, 30.34], [-5.99, -1.26, 29.67], [-2.37, -0.88, 28.83], [-4.55, -0.38, 28.18], [-6.76, -1.75, 27.49], [-4.58, -2.25, 26.83], [-7.8, -13.55, 25.98], [-1.63, -0.41, 25.33], [-3.81, -1.74, 24.69], [-6.02, -1.23, 24.0], [-2.33, -0.79, 23.06], [-4.49, -0.51, 22.52], [-6.81, -1.48, 21.89], [-4.84, -2.46, 21.36], [-8.01, -11.86, 34.38], [-10.12, -11.29, 33.81], [-12.37, -12.68, 33.13], [-10.2, -13.2, 32.56], [-9.39, -10.84, 31.66], [-7.21, -11.34, 30.99], [-9.43, -12.72, 30.34], [-11.61, -12.21, 29.67], [-7.99, -11.83, 28.83], [-10.17, -11.33, 28.18], [-12.38, -12.69, 27.49], [-10.2, -13.2, 26.83], [-9.44, -10.79, 25.93], [-7.27, -11.28, 25.32], [-9.46, -12.74, 24.66], [-11.55, -12.04, 23.91], [-8.33, -11.85, 22.95], [-10.37, -10.85, 22.23], [-12.31, -12.45, 21.77], [-10.11, -12.99, 21.53], [-8.41, -0.91, 34.38], [-10.52, -0.34, 33.81], [-0.72, -1.74, 33.13], [-10.6, -2.26, 32.56], [-13.81, -13.57, 31.66], [-7.61, -0.4, 30.99], [-9.83, -1.77, 30.34], [-12.01, -1.26, 29.67], [-8.39, -0.88, 28.83], [-10.57, -0.38, 28.18], [-0.74, -1.75, 27.49], [-10.6, -2.25, 26.83], [-13.83, -13.54, 26.01], [-7.65, -0.31, 25.27], [-9.87, -1.67, 24.65], [-12.1, -1.39, 24.02], [-8.59, -0.71, 23.0], [-10.86, -0.31, 22.5], [-0.7, -1.99, 21.92], [-10.53, -2.29, 21.44], [-12.83, -3.64, 34.38], [-2.89, -3.08, 33.81], [-5.14, -4.47, 33.13], [-2.97, -4.99, 32.56], [-2.16, -2.62, 31.66], [-12.03, -3.13, 30.99], [-2.2, -4.51, 30.34], [-4.38, -4.0, 29.67], [-12.81, -3.62, 28.83], [-2.94, -3.11, 28.18], [-5.15, -4.48, 27.49], [-2.97, -4.99, 26.83], [-2.16, -2.65, 25.96], [-12.01, -3.25, 25.33], [-2.18, -4.56, 24.68], [-4.35, -4.01, 24.05], [-12.87, -3.95, 23.0], [-3.01, -2.97, 22.57], [-4.93, -4.63, 21.84], [-2.69, -4.92, 21.48], [-6.8, -3.64, 34.38], [-8.91, -3.08, 33.81], [-11.16, -4.47, 33.13], [-9.0, -4.99, 32.56], [-8.19, -2.62, 31.66], [-6.0, -3.13, 30.99], [-8.22, -4.51, 30.34], [-10.4, -4.0, 29.67], [-6.78, -3.62, 28.83], [-8.97, -3.11, 28.18], [-11.18, -4.48, 27.49], [-8.99, -4.99, 26.83], [-8.21, -2.58, 25.94], [-6.02, -3.11, 25.3], [-8.12, -4.48, 24.67], [-10.31, -3.98, 24.03], [-6.68, -3.63, 23.0], [-8.83, -3.01, 22.67], [-10.97, -4.49, 21.89], [-8.47, -4.49, 21.0]], "largest_force_eV_per_A": 0.034}, "notes_on_the_results": {"warnings": ["ZrTe₅ has few states at its Fermi level, which its faces, strain or doping can therefore move, and it's calculated without spin–orbit coupling. On this k-mesh its slab shows a gap of 0.25 eV, within which that level is unsure, and the standard errors allow half of it."]}, "run_times": ["structure search with the learned potential PET-MAD and D3 (272 atoms): 1,014 s on 16 vCPUs (AMD EPYC).", "r²SCAN+rVV10 relaxation of a slab in our DFT code, 3 runs (72 to 272 atoms): 111 to 3,050 s each on 16 vCPUs (Intel Xeon).", "r²SCAN+rVV10 single point of a slab in our DFT code, 2 runs (200 to 272 atoms): 332 to 1,369 s each on 60 vCPUs (Intel Xeon).", "r²SCAN+rVV10 single point of a slab in our DFT code (72 atoms): 87 s on 16 vCPUs (AMD EPYC)."]}